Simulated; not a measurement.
{"formula": "Na2Nb4O7(SeO3)4", "space_group": "P-1", "property": "band gap", "method": {"name": "HSE06, without phonons or spin–orbit coupling, but for the values that name the coupling", "program": "dft", "known_error": "In our tests on 25 oxides of early transition metals to which it gave 2 to 4 eV, HSE06 missed the measured gap, mostly an edge of absorption, by 0.4 eV on average, and was usually too wide."}, "notes": ["Coordinates of k are in the reciprocal axes of the conventional cell."], "structure": {"cell": {"a": 3.944, "b": 10.198, "c": 10.942, "alpha": 106.09, "beta": 90.04, "gamma": 97.76}, "sites": [["Na", "2i", 0.2726, 0.4367, 0.3612], ["Nb", "2i", 0.0688, 0.054, 0.1816], ["Nb", "2i", 0.1613, 0.3137, 0.7956], ["Se", "2i", 0.157, 0.6758, 0.9159], ["Se", "2i", 0.216, 0.7821, 0.5141], ["O", "1a", 0, 0, 0], ["O", "2i", 0.042, 0.1282, 0.7997], ["O", "2i", 0.0646, 0.1501, 0.3738], ["O", "2i", 0.1042, 0.262, 0.1714], ["O", "2i", 0.101, 0.276, 0.6095], ["O", "2i", 0.1442, 0.3781, 0.9882], ["O", "2i", 0.189, 0.5256, 0.8029], ["O", "2i", 0.259, 0.6336, 0.542], ["O", "2i", 0.3781, 0.6746, 0.206], ["O", "2i", 0.4683, 0.9276, 0.8072]], "relaxed_in": "r²SCAN", "starting_structure": "a calculated one from the Materials Project"}, "values": {"band_gap_eV": 3.85, "gap_type": "indirect", "valence_top_at": "zone-boundary point k = (0.5, −0.5, 0.5)", "conduction_bottom_at": "zone-boundary point k = (0, 0.5, −0.5)", "least_direct_gap_eV": 4.0, "least_direct_gap_at": "zone-boundary point k = (0.5, 0, −0.5)", "band_gap_with_spin_orbit_eV": 3.84}, "ground_state": {"method": "r²SCAN", "program": "dft", "energy_above_hull_meV_per_atom": 0, "band_gap_eV": 2.92, "magnetic_order": "none"}, "notes_on_the_results": {"notes": ["The gap with spin–orbit coupling is HSE06's, less the 0.01 eV that the coupling takes from the gap in r²SCAN on this structure."]}, "run_times": {"this_property": ["HSE06 single point with band energies (29 atoms, 24 k-points, bands at 6 k-points): 42 s on 16 vCPUs (AMD EPYC).", "r²SCAN+SOC single point with band energies (29 atoms, 24 k-points, with a search for the band edges over many further k-points): 32 s on 16 vCPUs (AMD EPYC).", "Together these used 20 vCPU-minutes.", "Of these, the runs added for a study of the band edges with spin–orbit coupling (methods run: r²SCAN+SOC) used 8.5 vCPU-minutes.", "A calculation may also rest on runs that weren't added for it."]}}